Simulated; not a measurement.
{"formula": "C12H13BF2O4", "space_group": "P-1", "property": "refractive index and optical absorption", "method": {"name": "r²SCAN+rVV10 by independent particles, moved to HSE06's gap, without excitons, local fields, phonons or spin–orbit coupling", "program": "dft", "known_error": "In our tests on three crystals of molecules or rare-gas atoms the refractive index was 6 to 9% too high, partly because their relaxed cells are denser than the measured ones."}, "notes": ["Local fields, which are strong in a molecule or a molecular ion, would lower the index most along its bonds, and can halve the birefringence, though they hardly changed a carbonate's.", "The onsets rest on HSE06's gap, which is too narrow in such crystals, and leave out excitons, which lower a real edge and so take back much of that error, or reverse it. In our two tests, that gap lay 0.3 and 0.4 eV above the measured edge of absorption.", "Coordinates of k are in the reciprocal axes of the conventional cell.", "The remaining notes are on the crystal's structure and ground state.", "In a crystal of molecules, the gap in r²SCAN+rVV10 was typically 35 to 45% narrower than by G₀W₀ in our tests."], "values": {"refractive_index_at_long_wavelengths": 1.75, "electronic_permittivity": 3.11, "refractive_index_at_589_nm": 1.83, "refractive_index_at_589_nm_by_polarisation": {"at 54° from c": 1.49, "at 31° from a": 1.77, "at 37° from c": 2.24}, "birefringence_at_long_wavelengths": 0.559, "birefringence_at_589_nm": 0.742, "abbe_number": 9.8, "onset_of_direct_absorption_at_1_per_μm_eV": 3.52, "onset_above_band_gap_eV": 0.04, "onset_of_direct_absorption_at_10_per_μm_eV": 3.52, "direct_absorption_at_589_nm_per_μm": 0, "efficiency_of_an_ideal_solar_cell_0.5_μm_thick_by_direct_absorption_percent": 1.1}, "structure": {"cell": {"a": 6.678, "b": 8.466, "c": 11.406, "alpha": 82.01, "beta": 80.63, "gamma": 65.34}, "sites": [["C", "2i", -0.0044, 0.2271, 0.093], ["C", "2i", 0.0203, 0.3432, 0.1597], ["C", "2i", 0.1417, 0.1682, 0.9923], ["C", "2i", 0.2121, 0.1871, 0.4825], ["C", "2i", 0.1907, 0.4012, 0.123], ["C", "2i", 0.2527, 0.3236, 0.5336], ["C", "2i", 0.282, 0.656, 0.6969], ["C", "2i", 0.315, 0.2225, 0.9554], ["C", "2i", 0.3354, 0.341, 0.0226], ["C", "2i", 0.3682, 0.0206, 0.3129], ["C", "2i", 0.4707, 0.0349, 0.784], ["C", "2i", 0.4724, 0.1584, 0.8509], ["H", "2i", 0.0454, 0.2356, 0.4568], ["H", "2i", 0.137, 0.8166, 0.8807], ["H", "2i", 0.1166, 0.0812, 0.9408], ["H", "2i", 0.1458, 0.3577, 0.6173], ["H", "2i", 0.2416, 0.0695, 0.5425], ["H", "2i", 0.2116, 0.798, 0.6806], ["H", "2i", 0.2049, 0.4931, 0.1753], ["H", "2i", 0.2168, 0.4404, 0.4724], ["H", "2i", 0.3607, 0.5955, 0.614], ["H", "2i", 0.3478, -0.0188, 0.8031], ["H", "2i", 0.4049, 0.6141, 0.7599], ["H", "2i", 0.4247, 0.2761, 0.5517], ["H", "2i", 0.4691, 0.3836, -0.0056], ["B", "2i", 0.2148, 0.8163, 0.2841], ["O", "2i", 0.1106, 0.5955, 0.7398], ["O", "2i", 0.216, 0.9621, 0.3451], ["O", "2i", 0.3769, 0.7764, 0.1766], ["O", "2i", 0.3712, 0.1384, 0.375], ["F", "2i", 0.0046, 0.8678, 0.2524], ["F", "2i", 0.2671, 0.6707, 0.3643]], "relaxed_in": "r²SCAN+rVV10", "starting_structure": "a measured one from the Crystallography Open Database"}, "ground_state": {"method": "r²SCAN+rVV10", "program": "dft", "energy_above_hull_meV_per_atom": 172, "magnetic_order": "none"}, "notes_on_the_results": {"notes": ["Every transition is moved up by 0.67 eV, which makes the least direct gap 3.52 eV, as in HSE06. The band gap in HSE06 is 3.49 eV, and without phonons nothing is absorbed between the two.", "The transition across r²SCAN+rVV10's least direct gap, at a point near k = (−0.08, 0.16, 0.3), is allowed: its Kane energy 2|p|²/m is 1.31 eV, as a mean over polarisations.", "Some polarisation reaches 1 per μm at 3.52 eV, and each has done so by 4.35 eV. But they don't all reach it at once until 4.64 eV.", "Up to 11 eV, the mean ε₂, smoothed by 0.1 eV, has 6 peaks, of which the lowest in energy and the most prominent are 7.2 at 3.6 eV, 1.3 at 4.6 eV, 2.1 at 6.2 eV and 1.3 at 7.0 eV.", "The mean indices, the absorption, its onsets and the efficiency are from n and k averaged over the three principal polarisations, whose permittivities are the eigenvalues of the complex tensor. The electronic permittivity is the mean of those eigenvalues in the static limit, and so needn't be the mean index squared.", "At photon energies where a polarisation has a negative ε₁ and an ε₂ under 0.05, it reflects light and hardly absorbs it, so its k counts as zero in the absorption, the onsets and the efficiency.", "The remaining notes are on the crystal's structure and ground state.", "Its volume ends 9% smaller than in the measured structure from which it began. The calculation leaves out thermal and zero-point expansion."]}, "run_times": {"this_property": ["HSE06 single point with band energies (64 atoms, 18 k-points, bands at 7 k-points): 54 s on 32 vCPUs (Intel Xeon).", "r²SCAN+rVV10 single point with independent-particle optics (64 atoms, 32 k-points, 248 bands, k·p interpolation between the k-points): 84 s on 16 vCPUs (Intel Xeon).", "r²SCAN+rVV10 single point with independent-particle optics (64 atoms, 32 k-points, 1 k-point for the optics, 87 empty bands): 57 s on 16 vCPUs (Intel Xeon).", "Together these used 66 vCPU-minutes."]}}